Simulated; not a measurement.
{"material": "amorphous WO₃", "defect": "electrons trapped by the film itself, singly and as a closed-shell pair", "method": "These results are calculated by density functional theory, in the hybrid HSE06 unless a key names another functional. The film is modelled by 6 periodic cells, with no surface, which were chosen from 7 for a low energy and a wide gap. First the learned potential PET-MAD-S 1.6 quenched them from the melt at about 70 K/ps, with springs to keep hot anions from pairing. r²SCAN then aged each by keeping whichever of over 100 local disturbances lowered it, and r²SCAN+rVV10 relaxed it to zero stress. Plain r²SCAN then relaxed its atoms once more. Each site is one cell, with the deepest trap that was found in it at each charge. A pair can lie elsewhere than a single carrier, or switch several bonds, so U needn't be one trap's. Our plane-wave PAW DFT code relaxed each charge at fixed volume and spin, first in r²SCAN (500 eV) from distorted starts and from the neighbouring charges' structures, and then in HSE06 (450 eV) from the best of those, at Γ. Spin–orbit coupling and zero-point motion are left out. Charged cells have Kumagai and Oba's correction, and vertical levels that of Gake et al., both in our own code, with the film's dielectric constants from perturbation theory in r²SCAN, at Γ in one to three of its cells.", "known_error": "In our tests, mostly on vacancies, H and main-group guests in oxides and nitrides, a site's thermodynamic level in HSE06 moved by 0.05 eV in VASP at the same structures (root mean square), by 0.2 in a cell four times as large, and by 0.2 with 60% more starts, which moved a mean of six sites by 0.1. Most hardly moved, and a few by 1 eV or more. Those starts moved HSE06's vertical levels by 0.4 eV, and formation energies in both HSE06 and r²SCAN by 0.2, apart from two sites in Si₃N₄. Where we compared them, HSE06's gaps of such cells lay from about 1.5 eV under measured ones (SiO₂ and AlN) to about 1 over (Nb₂O₅), so whether a level near an edge is in a real film's gap isn't settled.", "check_against_measurements": "In HSE06, eleven vertical levels in amorphous oxides were 0.9 eV from measured absorption, photoemission and detrapping energies (root mean square), which misses our bar of 0.6, though an absorption also has the attraction that these leave out. The error in a change was 1.2 eV, against 2.1 for predicting none. HSE06's thermodynamic levels in two silicate glasses failed against redox potentials in melts: under 80% of pairs were in order, and changes were worse than predicting none. A melt compensates each charge and these cells don't, and the errors follow the defect's charge, by about 1 eV for each unit.", "definitions": "A level is the Fermi level at which two relaxed charges are equal in energy, whatever barrier lies between them. A vertical level keeps the atoms of its first charge, and has no attraction between electron and hole. Each method's edges are its own highest filled and lowest empty levels of the same cell with nothing added. They can be tail states, and they and the film's own traps can lie on the miscoordinated atoms that a fast quench leaves. U is the level at which a charge gains an electron less that at which it loses one. A carrier counts as spread if under about half of it lies in a sphere of 15 atoms' volume. So small a cell can't hold a shallow, hydrogen-like state. A state with no unpaired electron is spin-restricted. Each method has its own state of each charge, which is the lowest that it found, except that one with a spread carrier has to be 0.7 eV lower to count. Charges that weren't tried can be lower, as the film itself can trap further carriers. A bond is any contact within 0.45 Å of the covalent radii's sum that no third atom bridges at over 80°.", "charges_tried": ["0", "−1", "−2"], "sites": 6, "levels": [{"charges": "0/−1", "above_valence_edge_in_hse06_ev": {"mean": 3.38, "standard_deviation": 0.18, "sites": 6}, "below_conduction_edge_in_hse06_ev": {"mean": 0.39, "standard_deviation": 0.04, "sites": 6}, "above_valence_edge_by_site_in_hse06_ev": [3.5, 3.55, 3.17, 3.47, 3.14, 3.43], "above_valence_edge_in_r2scan_ev": {"mean": 2.6, "standard_deviation": 0.18, "sites": 6}}, {"charges": "−1/−2", "above_valence_edge_in_hse06_ev": {"mean": 3.82, "standard_deviation": 0.17, "sites": 6}, "below_conduction_edge_in_hse06_ev": {"mean": -0.05, "standard_deviation": 0.07, "sites": 6}, "above_valence_edge_by_site_in_hse06_ev": [3.84, 3.97, 3.6, 3.94, 3.61, 3.95], "above_valence_edge_in_r2scan_ev": {"mean": 2.84, "standard_deviation": 0.16, "sites": 6}, "notes_on_hse06": ["At 5 of the 6 sites it lies above the conduction edge, so charge −2 is at best metastable."]}, {"charges": "0/−2", "above_valence_edge_in_hse06_ev": {"mean": 3.6, "standard_deviation": 0.17, "sites": 6}, "below_conduction_edge_in_hse06_ev": {"mean": 0.17, "standard_deviation": 0.05, "sites": 6}, "above_valence_edge_by_site_in_hse06_ev": [3.67, 3.76, 3.38, 3.7, 3.38, 3.69], "above_valence_edge_in_r2scan_ev": {"mean": 2.72, "standard_deviation": 0.17, "sites": 6}}], "vertical_levels": [{"from_charge": "−1", "to_charge": "0", "above_valence_edge_in_hse06_ev": {"mean": 2.65, "standard_deviation": 0.22, "sites": 6}, "below_conduction_edge_in_hse06_ev": {"mean": 1.11, "standard_deviation": 0.15, "sites": 6}, "above_valence_edge_by_site_in_hse06_ev": [3.01, 2.65, 2.51, 2.79, 2.38, 2.58]}, {"from_charge": "−1", "to_charge": "−2", "above_valence_edge_in_hse06_ev": {"mean": 4.26, "sites": 1}, "below_conduction_edge_in_hse06_ev": {"mean": -0.41, "sites": 1}, "above_valence_edge_by_site_in_hse06_ev": [4.26, null, null, null, null, null], "notes_on_hse06": ["At 1 of the 6 sites it lies within the conduction band.", "At 5 of the 6 sites there is no value, as a carrier lay away from the defect, the orbital nearest the gap wasn't the defect's, the changed state wasn't found on it, or a calculation failed. The mean leaves such sites out."]}, {"from_charge": "−2", "to_charge": "−1", "above_valence_edge_in_hse06_ev": {"mean": 3.4, "standard_deviation": 0.22, "sites": 6}, "below_conduction_edge_in_hse06_ev": {"mean": 0.37, "standard_deviation": 0.1, "sites": 6}, "above_valence_edge_by_site_in_hse06_ev": [3.49, 3.58, 3.11, 3.52, 3.14, 3.56]}], "u_by_charge_in_hse06_ev": {"−1": {"mean": 0.44, "standard_deviation": 0.06, "sites": 6}}, "states_in_hse06": [{"charge": "0", "sites_where_it_is_the_lowest_of_the_charges_tried_somewhere_in_the_gap": 6, "sites_by_unpaired_electrons": {"0": 6}}, {"charge": "−1", "sites_by_where_its_carriers_lie": {"bound": 6}, "sites_where_it_is_the_lowest_of_the_charges_tried_somewhere_in_the_gap": 6, "sites_by_unpaired_electrons": {"1": 6}, "sites_by_element_with_most_spin": {"W": 6}}, {"charge": "−2", "sites_by_where_its_carriers_lie": {"bound": 6}, "sites_where_it_is_the_lowest_of_the_charges_tried_somewhere_in_the_gap": 1, "sites_by_unpaired_electrons": {"0": 6}}], "film": {"cells": 6, "atoms_in_a_cell": {"O": 81, "W": 27}, "atoms_of_all_its_cells_by_number_of_bonds_in_r2scan": {"O": {"1": 110, "2": 355, "3": 20, "4": 1}, "W": {"4": 9, "5": 70, "6": 83}}, "density_in_r2scan_rvv10_g_per_cm3": 5.28, "static_dielectric_constant_in_r2scan": 15.91, "electronic_dielectric_constant_in_r2scan": 3.56, "gap_in_hse06_ev": 3.77, "gap_in_r2scan_ev": 2.71}, "run_times": ["a batch of r²SCAN relaxations in our DFT code, 52 runs (108 atoms): 14 to 539 s each on 16 vCPUs (AMD EPYC).", "a batch of HSE06 relaxations in our DFT code, 30 runs (108 atoms): 72 to 2,744 s each on 16 vCPUs (AMD EPYC).", "a batch of HSE06 single points in our DFT code, 6 runs (108 atoms): 147 to 199 s each on 16 vCPUs (AMD EPYC)."]}